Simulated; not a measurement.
{"formula": "PdP2O6", "space_group": "Pmna", "property": "pair of antisites", "of": {"defect": "O and P on each other's sites", "ends_as": "another defect, in which an exchanged atom lies far from the site that it was given", "charge": 0}, "method": {"name": "r²SCAN supercell, relaxed in a fixed cell", "program": "dft", "known_error": "It wasn't checked against measurement; in our tests larger cells changed it by up to 0.52 eV, and may change it by more where the two atoms aren't neighbours or leave their sites."}, "notes": ["Two nearby atoms of unlike elements, from among O and P, were exchanged in a supercell of 108 atoms that repeats every 10.1 Å, and all atoms were relaxed in the fixed cell.", "Only the neutral defect was calculated, though in a crystal with a gap a charged one may cost less.", "An element's sites are numbered in the order in which the structure lists them.", "The remaining notes are on the crystal's structure and ground state.", "In our tests on compounds of Rh, Ir, Pd, Pt or Au with oxygen or a halogen, the gap in r²SCAN was typically 30 to 50% narrower than HSE06's, which may itself be too wide."], "caution": "Some of these results are doubtful; see the notes after them.", "structure": {"cell": {"a": 12.493, "b": 4.583, "c": 4.271}, "sites": [["Pd", "2a", 0, 0, 0], ["P", "4f", 0.1722, 0.5, 0], ["O", "4g", 0.25, 0.3523, 0.25], ["O", "8i", 0.1135, 0.2642, 0.8287]], "relaxed_in": "r²SCAN", "starting_structure": "a measured one from the Crystallography Open Database"}, "values": {"energy_to_exchange_two_nearby_atoms_eV": 10.54}, "ground_state": {"method": "r²SCAN", "program": "dft", "energy_above_hull_meV_per_atom": 0, "magnetic_order": "none"}, "notes_on_the_results": {"notes": ["Those differ slightly, which adds to the error of any difference between the runs, and can by itself fail a check.", "The cheapest pair that stays exchanged is O1–P (1.59 Å), whose exchange takes 10.54 eV.", "The exchanged P ends 0.8 Å and the exchanged O ends 1.0 Å from the site that it was given, so the energy is that of what the swap turns into, and not of a plain pair of antisites. The distances that shorten by 0.4 Å or more, to under 3.6 Å, are 1 O–P from 2.53 to 1.70 Å, 1 P–P from 3.42 to 2.75 Å, 1 O–Pd from 3.14 to 2.65 Å, 1 O–Pd from 4.00 to 2.92 Å, 1 O–Pd from 4.00 to 3.54 Å, 2 O–P from 3.84 to 3.39 Å and 6 more, which may include new bonds. In all, 2 O and 1 P move by 0.8 to 1.1 Å.", "It has a moment of 2.00 μB. The crystal's gap in r²SCAN is 2.21 eV, and the swap leaves 2.0 electrons in it, about 0.4 eV above the valence band, and 2.0 empty states in it, about 0.8 eV above the valence band. Further empty levels lie down to about 0.3 eV under the conduction band, and further filled levels lie up to about 0.2 eV above the valence band.", "A learned potential (PET-OMat) gave DFT its first guesses, and found no other low minimum by pushing the atoms around this pair, leaving aside any in which it goes back. Also relaxed: O2–P (3.21 Å) from its first guess, 1.57 eV higher; O2–P (3.21 Å) from a pushed guess, 1.60 eV higher. O2–P (1.50 Å) doesn't count, since on relaxing one of the two atoms goes back to its own site. But the exchange of O2–P (1.50 Å) then leaves another defect, with an atom of O 1.1 Å from the nearest O site. That takes only about 5.2 eV, on the relaxation's k-points and with no further check, so the crystal may disorder more easily than its swap suggests. A further pair was relaxed only with that potential, which puts O2–P (3.65 Å) higher, though it can misrank them. The relaxation kept any symmetry that the pair has, which may be all that stops its atoms from going back."]}, "run_times": {"this_property": ["The learned potential PET-OMat, relaxations of a supercell with an antisite pair, 2 runs (108 atoms, 2 defect positions): 2.9 to 6.5 min each on 16 vCPUs (AMD EPYC).", "r²SCAN relaxation in a fixed cell, 9 runs (108 atoms, 6 k-points): from 50 s (6 steps) to 4.5 min (spin-polarised, 9 steps) on 16 vCPUs (Intel Xeon), summing to 21 min.", "r²SCAN single point, 17 runs: from 10 s (18 atoms, 96 k-points) to 3.5 min (108 atoms, 16 k-points, spin-polarised) on 16 vCPUs (Intel Xeon), summing to 27 min.", "r²SCAN single point (18 atoms, 36 k-points): 14 s on 4 vCPUs (Intel Xeon).", "r²SCAN single point (108 atoms, 6 k-points, spin-polarised): 3.4 min on 16 vCPUs (Intel Xeon).", "Together these used 16 vCPU-hours.", "Its runs, timed or not, include those on the perfect crystal."]}}